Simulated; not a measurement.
{"formula": "NaPbO(AsO4)", "space_group": "C2/c", "property": "orbital make-up of the electronic states", "method": {"name": "r²SCAN, with Löwdin's projections of the states", "program": "our DFT code", "known_error": "In our tests on 61 crystals, our DFT code and VASP agreed within 0.05 eV on a centre and 1 point on a share nine times in ten, but another choice of orbitals often changes a share by 10 to 60% of itself, and typically moves a centre by 0.1 eV, or by 0.3 for an early metal's d and 0.7 for a metal's p."}, "notes": ["Our DFT code projects the states on free atoms' orbitals, made orthogonal by Löwdin's method, and our own script averages over energy, so counts and shares are approximate.", "A shell's centre is the mean energy of the middle 80% of its filled states, over all its element's atoms, and its marks are the means around their 10% and 90% points. Its count includes its share of the bonds, so a formally empty shell has one too.", "What a shell has below the lowest energy that is counted, as in the 2s bands of N, O and F, is left out, so its count can be short.", "Energies are from the valence-band top, and states are counted down to −12 eV, or −17 for Pb 6s and As 4s. A shell may have gaps between its marks, so its centre is a mean and needn't be a level. Weight in a distant band can pull a mark far out, and the centre too.", "The shares of the highest filled and the lowest empty state are means over any states that are degenerate with them. Those within 0.3 eV can differ, since a flatter band nearby can outweigh that state.", "The rest of the states lies in shells that aren't named, such as most elements' outer s, or in no orbital, as between the atoms. Most metals' empty p shells aren't projected on, so their neighbours' counts and shares take in part of that weight.", "These states are calculated without spin–orbit coupling, which would split Pb 6p.", "The remaining notes are on the crystal's structure and ground state.", "The gap in r²SCAN is typically 20 to 30% too narrow, by our tests."], "values": {"filled_shells": {"Pb 6s": {"electrons_per_atom": 0.9, "centre_eV": -6.83, "lower_mark_eV": -9.4, "upper_mark_eV": -3.4}, "Pb 6p": {"electrons_per_atom": 0.9, "centre_eV": -3.49, "lower_mark_eV": -6.3, "upper_mark_eV": -1.4}, "As 4s": {"electrons_per_atom": 0.6, "centre_eV": -8.13, "lower_mark_eV": -9.6, "upper_mark_eV": -6.2}, "As 4p": {"electrons_per_atom": 1.2, "centre_eV": -4.23, "lower_mark_eV": -5.5, "upper_mark_eV": -2.6}, "O 2p": {"electrons_per_atom": 4.9, "centre_eV": -1.89, "lower_mark_eV": -5.4, "upper_mark_eV": -0.4}}, "shares_within_0.3_eV_of_the_valence_band_top_percent": {"O 2p": 97, "the rest": 2}, "shares_within_0.3_eV_of_the_conduction_band_bottom_percent": {"O 2p": 42, "Pb 6s": 28, "As 4s": 5, "the rest": 25}, "shares_of_the_highest_filled_state_percent": {"O 2p": 98, "the rest": 2}, "shares_of_the_lowest_empty_state_percent": {"O 2p": 40, "Pb 6s": 27, "As 4s": 5, "the rest": 29}}, "structure": {"cell": {"a": 7.024, "b": 9.234, "c": 7.379, "beta": 113.8}, "sites": [["Na", "4e", 0, 0.338, 0.25], ["Pb", "4a", 0, 0, 0], ["As", "4e", 0, 0.6793, 0.25], ["O", "4e", 0, 0.0942, 0.25], ["O", "8f", 0.1184, 0.2162, 0.6368], ["O", "8f", 0.1698, 0.4326, 0.9214]], "relaxed_in": "r²SCAN", "starting_structure": "a calculated one from the Alexandria database"}, "ground_state": {"method": "r²SCAN", "program": "our DFT code", "energy_above_hull_meV_per_atom": 10, "magnetic_order": "none"}, "run_times": {"this_property": ["Our DFT code, r²SCAN single point with density of states (16 atoms, 100 k-points, 968-point k-mesh for the density of states): 33 s on 16 vCPUs (Intel Xeon)."]}}